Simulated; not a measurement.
{"formula": "Rb3WF6", "space_group": "P4/mnc", "property": "orbital make-up of the electronic states", "method": {"name": "r²SCAN+U (U = 3 eV on W), with Löwdin's projections of the states", "program": "our DFT code", "known_error": "In our tests on eleven compounds of Cr to Ni, VASP's U, which acts on other orbitals than our DFT code's, gave the d states 1 to 9 points more of the valence edge, in one made the lowest empty state another band's, and moved the d states' centre up by up to 0.4 eV and the anion's p down by up to 0.6 in the five where those were compared, while another choice of orbitals often changes a share by 10 to 60% of itself."}, "notes": ["Our DFT code projects the states on free atoms' orbitals, made orthogonal by Löwdin's method, and our own script averages over energy, so counts and shares are approximate.", "A shell's centre is the mean energy of the middle 80% of its filled states, over all its element's atoms, and its marks are the means around their 10% and 90% points. Its count includes its share of the bonds, so a formally empty shell has one too.", "What a shell has below the lowest energy that is counted, as in the 2s bands of N, O and F, is left out, so its count can be short.", "Energies are from the valence-band top, and states are counted down to −12 eV, or −17 for Rb 4p. A shell may have gaps between its marks, so its centre is a mean and needn't be a level. Weight in a distant band can pull a mark far out, and the centre too.", "The U lowers the filled states of the shell that it acts on and raises the empty ones, so these figures depend on its size.", "The shares of the highest filled and the lowest empty state are means over any states that are degenerate with them. Those within 0.3 eV can differ, since a flatter band nearby can outweigh that state.", "These states are calculated without spin–orbit coupling, which would split Rb 4p and W 5d.", "The remaining notes are on the crystal's structure and ground state.", "The gap in r²SCAN+U may be too narrow, but a U on Mo or W can also open a gap in a crystal that is really a metal.", "The magnetic orders were compared without spin–orbit coupling, which is strong on W, and can change which is lowest.", "r²SCAN+U can choose the wrong magnetic order, or give one to a crystal that really has none."], "caution": "Some of these results are doubtful; see the notes after them.", "values": {"filled_shells": {"Rb 4p": {"electrons_per_atom": 6.0, "centre_eV": -10.84, "lower_mark_eV": -11.1, "upper_mark_eV": -10.4}, "W 5d": {"electrons_per_atom": 3.8, "centre_eV": -2.49, "lower_mark_eV": -6.1, "upper_mark_eV": 0.0}, "F 2p": {"electrons_per_atom": 5.7, "centre_eV": -4.89, "lower_mark_eV": -6.1, "upper_mark_eV": -4.2}}, "shares_within_0.3_eV_of_the_valence_band_top_percent": {"W 5d": 72, "F 2p": 26, "the rest": 2}, "shares_within_0.3_eV_of_the_conduction_band_bottom_percent": {"F 2p": 2, "the rest": 98}, "shares_of_the_highest_filled_state_percent": {"W 5d": 71, "F 2p": 27, "the rest": 1}, "shares_of_the_lowest_empty_state_percent": {"F 2p": 1, "the rest": 99}, "other_spins_edge_below_the_valence_band_top_eV": 3.95, "other_spins_edge_above_the_conduction_band_bottom_eV": 0.27, "top_and_bottom_have_opposite_spins": false}, "structure": {"cell": {"a": 6.433, "c": 9.494}, "sites": [["Rb", "2a", 0, 0, 0], ["Rb", "4d", 0, 0.5, 0.25], ["W", "2b", 0, 0, 0.5], ["F", "4e", 0, 0, 0.2805], ["F", "8h", 0.2076, 0.3629, 0]], "relaxed_in": "r²SCAN+U (U = 3 eV on W)", "starting_structure": "a calculated one from the Alexandria database"}, "ground_state": {"method": "r²SCAN+U", "program": "our DFT code", "energy_above_hull_meV_per_atom": 13, "magnetic_order": "ferromagnetic", "kind_of_order_is_decided_in_this_method": false}, "notes_on_the_results": {"notes": ["The highest energy at which Rb 4p holds most of the states is −10.38 eV, and the next band begins 3.85 eV above that.", "The rest of the states lies in shells that aren't named, such as most elements' outer s, or in no orbital, as between the atoms. At the conduction-band bottom it is so large that the named shells are a poor description. Most metals' empty p shells aren't projected on, so their neighbours' counts and shares take in part of that weight.", "The remaining notes are on the crystal's structure and ground state.", "The lowest calculated mixture of competing phases rests on the fitted energy of W, with which that metal's compounds are usually off by 0.1 eV for each of its atoms, and seldom by over 0.3. Alloys and other metal-rich compounds of W are left out in r²SCAN+U, and one of them might lower the mixture.", "The magnetic order is undecided, since the lowest states are too close to rank with confidence.", "The gap depends on the order: in r²SCAN+U and on the same k-points, another state, with opposed spins and no net moment, has a gap that is 0.12 eV wider."]}, "run_times": {"this_property": ["Our DFT code, r²SCAN+U single point with density of states (20 atoms, 48 k-points, 486-point k-mesh for the density of states, spin-polarised): 59 s on 16 vCPUs (Intel Xeon)."]}}